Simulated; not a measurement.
{"formula": "Rb2NaCrCl6", "space_group": "Fm-3m", "property": "orbital make-up of the electronic states", "method": {"name": "r²SCAN+U+rVV10 (U = 1 eV on Cr), with Löwdin's projections of the states", "program": "our DFT code", "known_error": "In our tests on eleven compounds of Cr to Ni, VASP's U, which acts on other orbitals than our DFT code's, gave the d states 1 to 9 points more of the valence edge, in one made the lowest empty state another band's, and moved the d states' centre up by up to 0.4 eV and the anion's p down by up to 0.6 in the five where those were compared, while another choice of orbitals often changes a share by 10 to 60% of itself."}, "notes": ["Our DFT code projects the states on free atoms' orbitals, made orthogonal by Löwdin's method, and our own script averages over energy, so counts and shares are approximate.", "A shell's centre is the mean energy of the middle 80% of its filled states, over all its element's atoms, and its marks are the means around their 10% and 90% points. Its count includes its share of the bonds, so a formally empty shell has one too.", "Energies are from the valence-band top, and states are counted down to −17 eV. A shell may have gaps between its marks, so its centre is a mean and needn't be a level. Weight in a distant band can pull a mark far out, and the centre too.", "The U lowers the filled states of the shell that it acts on and raises the empty ones, so these figures depend on its size.", "The shares of the highest filled and the lowest empty state are means over any states that are degenerate with them. Those within 0.3 eV can differ, since a flatter band nearby can outweigh that state.", "The rest of the states lies in shells that aren't named, such as most elements' outer s, or in no orbital, as between the atoms. Most metals' empty p shells aren't projected on, so their neighbours' counts and shares take in part of that weight.", "These states are calculated without spin–orbit coupling, which would split Rb 4p.", "The remaining notes are on the crystal's structure and ground state.", "In our tests on five chlorides and bromides, the gap in r²SCAN with a U was up to 1.5 eV too narrow.", "r²SCAN+U+rVV10 can choose the wrong magnetic order, or give one to a crystal that really has none."], "structure": {"cell": {"a": 10.052}, "sites": [["Rb", "8c", 0.25, 0.25, 0.25], ["Na", "4a", 0, 0, 0], ["Cr", "4b", 0.5, 0.5, 0.5], ["Cl", "24e", 0.266, 0, 0]], "relaxed_in": "r²SCAN+U+rVV10 (U = 1 eV on Cr)", "starting_structure": "a calculated one from the Materials Project"}, "values": {"filled_shells": {"Rb 4p": {"electrons_per_atom": 6.0, "centre_eV": -8.58, "lower_mark_eV": -8.6, "upper_mark_eV": -8.5}, "Cr 3d": {"electrons_per_atom": 4.4, "centre_eV": -1.9, "lower_mark_eV": -4.2, "upper_mark_eV": -0.2}, "Cl 3p": {"electrons_per_atom": 5.6, "centre_eV": -1.45, "lower_mark_eV": -3.0, "upper_mark_eV": -0.3}}, "shares_within_0.3_eV_of_the_valence_band_top_percent": {"Cl 3p": 76, "Cr 3d": 23, "the rest": 2}, "shares_within_0.3_eV_of_the_conduction_band_bottom_percent": {"Cr 3d": 62, "Cl 3p": 29, "the rest": 9}, "shares_of_the_highest_filled_state_percent": {"Cl 3p": 100}, "shares_of_the_lowest_empty_state_percent": {"Cr 3d": 64, "Cl 3p": 23, "the rest": 13}}, "ground_state": {"method": "r²SCAN+U+rVV10", "program": "our DFT code", "energy_above_hull_meV_per_atom": 0, "magnetic_order": "antiferromagnetic"}, "notes_on_the_results": {"notes": ["The highest energy at which Rb 4p holds most of the states is −8.52 eV, and the next band begins 4.40 eV above that.", "The remaining notes are on the crystal's structure and ground state.", "The spins lie 7.1 Å or more apart and hardly couple, so they would be paramagnetic at all but the lowest temperatures."]}, "run_times": {"this_property": ["Our DFT code, r²SCAN+U+rVV10 single point with density of states (20 atoms, 48 k-points, 384-point k-mesh for the density of states, spin-polarised): 33 s on 16 vCPUs (AMD EPYC)."]}}